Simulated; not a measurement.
{"formula": "TlHg2MnCl8", "space_group": "P-1", "property": "altermagnetism and spin splitting", "method": {"name": "r²SCAN+U+rVV10 (U = 1.7 eV on Mn)", "program": "dft", "known_error": "Its classing of a given order agreed with a second analysis for all 137 antiferromagnets in our tests, so it is as sure as the calculated order and structure."}, "notes": ["The values leave out spin–orbit coupling.", "The remaining notes are on the crystal's structure and ground state.", "In our tests on five chlorides and bromides, the gap in r²SCAN with a U was up to 1.5 eV too narrow.", "r²SCAN+U+rVV10 can choose the wrong magnetic order, or give one to a crystal that really has none."], "caution": "The crystal's structure or ground state is in some doubt; see the notes after the results.", "structure": {"cell": {"a": 6.331, "b": 6.133, "c": 8.783, "alpha": 112.89, "beta": 92.53, "gamma": 101.64}, "sites": [["Tl", "1a", 0, 0, 0], ["Hg", "2i", 0.4671, 0.721, 0.2261], ["Mn", "1b", 0, 0, 0.5], ["Cl", "2i", 0.0673, 0.6542, 0.2249], ["Cl", "2i", 0.2325, 0.8938, 0.6596], ["Cl", "2i", 0.2847, 0.2649, 0.4724], ["Cl", "2i", 0.506, 0.2876, 0.0897]], "relaxed_in": "r²SCAN+U+rVV10 (U = 1.7 eV on Mn)", "starting_structure": "a calculated one from the Alexandria database"}, "values": {"is_altermagnet": false, "largest_spin_moment_within_a_sphere_μB": 3.74}, "ground_state": {"method": "r²SCAN+U+rVV10", "program": "dft", "energy_above_hull_meV_per_atom": 65, "magnetic_order": "antiferromagnetic"}, "notes_on_the_results": {"notes": ["In the calculated order, spins are parallel out to 6.13 Å, and opposed in all of the Mn–Mn pairs at 6.33 Å and in all at 7.88 Å. The real crystal's pattern can be another.", "It isn't an altermagnet, since a translation takes one spin's atoms to the other's, which makes the two spins' bands the same at every k-point. None of the orders that were searched is one.", "The remaining notes are on the crystal's structure and ground state.", "The crystal's relaxation moved far from the starting structure."]}}